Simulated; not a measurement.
{"formula": "HfN", "space_group": "Fm-3m", "property": "dilute substitutional solute", "of": {"solute": "S"}, "method": {"name": "r²SCAN supercell, relaxed in a fixed cell and corrected for its strain", "program": "dft", "known_error": "In pure non-magnetic metals, plain r²SCAN missed 22 measured heats of solution by 0.13 eV on average and up to 0.5, 32 changes of volume by 0.6 Å³ and up to 3.8, with transition metals' the worst, and 18 bindings with a vacancy by 0.07 eV and up to 0.2, and all three heats at saturation were 0.3 to 0.7 eV too high; no compound was checked."}, "notes": ["One atom of S took the place of one of N or Hf in a supercell of 54 atoms that repeats every 9.6 Å, and the atoms were relaxed in the fixed cell. Each of two unlike sites was calculated.", "No site between the atoms was calculated. Each relaxation kept its starting symmetry, so a lower form with less would have been missed. Zero-point motion and the entropy of vibrations are left out.", "The values leave out spin–orbit coupling.", "The remaining notes are on the crystal's structure and ground state.", "A real form can lie above another if it is made at high pressure or temperature. DFT can also misrank two forms, as r²SCAN puts rutile above anatase, and hcp Co above bcc."], "caution": "Some of these results are doubtful; see the notes after them.", "values": {"replaces": "N", "heat_of_solution_from_its_element_eV": -0.2, "chemical_potential_of_the_replaced_atom_for_that_heat_from_its_element_eV": -3.23, "heat_of_solution_at_saturation_eV": 2.66, "change_of_volume_Å3_per_solute_atom": 10.8}, "structure": {"cell": {"a": 4.525}, "sites": [["Hf", "4a", 0, 0, 0], ["N", "4b", 0.5, 0.5, 0.5]], "relaxed_in": "r²SCAN", "starting_structure": "a measured one from the Crystallography Open Database"}, "ground_state": {"method": "r²SCAN", "program": "dft", "energy_above_hull_meV_per_atom": 39, "magnetic_order": "none"}, "notes_on_the_results": {"notes": ["Its heat of solution on N is −0.20 eV, counted from orthorhombic S₈ (space group Fddd), so dissolving it gives off heat. That is for the growth of the host that favours the solute most, with a chemical potential, counted from the element at 0 K, of −3.23 eV for N, in equilibrium with solid Hf₃N₂ from the Materials Project. It would be 4.12 eV on Hf, in the growth that favours each. So those differences aren't site preferences. In a growth in which the host is poorest in N, the S prefers the site of N to that of Hf by 4.95 eV. In a growth in which the host is poorest in Hf, the S prefers the site of N to that of Hf by 3.69 eV. At saturation the heat on N is 2.66 eV, with chemical potentials, counted from the elements at 0 K, of −2.85 eV for S and −3.23 eV for N, in equilibrium with solid HfS from the Materials Project. The higher that is, the less dissolves.", "Relaxing moves the nearest atoms: 6 Hf by 0.16 Å outwards on average. By the cell's stress and the host's bulk modulus, each atom of S would swell the crystal by 10.8 Å³, or 93% of a mean atom's volume. For the fixed cell's strain, 0.11 eV has been taken off its energy there. For so large a misfit, larger cells changed the heats by up to 0.2 eV in our tests. No moment was put on the solute.", "The remaining notes are on the crystal's structure and ground state.", "The crystal lies 39 meV per atom above another structure of this formula, one from OQMD in space group P6_3/mmc."]}, "run_times": {"this_property": ["Choice of a supercell: 3 s on 16 vCPUs (AMD EPYC).", "r²SCAN single point, 3 runs (2 atoms, 18×18×18 k-mesh): 5 to 7 s each on 4 vCPUs (AMD EPYC), summing to 17 s.", "r²SCAN single point, 2 runs (54 atoms, 6×6×6 k-mesh): 33 to 34 s each on 16 vCPUs (AMD EPYC).", "r²SCAN relaxation in a fixed cell, 4 runs (54 atoms, 3×3×3 k-mesh): from 15 s (4 steps) to 27 s (9 steps) on 16 vCPUs (AMD EPYC), summing to 86 s.", "Together these used 43 vCPU-minutes.", "Its runs, timed or not, include those on the perfect crystal, but not any shared ones behind its elements' energies and its competing phases."]}}